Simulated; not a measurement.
{"formula": "C11H12N2O3S", "space_group": "P-1", "property": "electric field gradients and quadrupole couplings", "method": {"name": "r²SCAN+rVV10", "program": "dft", "known_error": "In our tests on 74 crystals, 83 quadrupole couplings of various elements lay typically 10% from the measured ones, and within 25% four times in five, though small ones can be far off."}, "notes": ["The gradients are for atoms at rest. Vzz is the tensor's principal value of largest size. A coupling is the size of eQVzz/h, for the isotope's tabulated quadrupole moment Q (Stone, IAEA, INDC(NDS)-0833, 2021). A site's number counts its element's sites in the structure's order.", "Our tests had no ²H, and no ¹⁴N in a molecule. Where water or a CH₃, NH₃ or NH₄ group turns, a measured coupling is an average, and can be far smaller.", "The remaining notes are on the crystal's structure and ground state.", "In a crystal of molecules, the gap in r²SCAN+rVV10 was typically 35 to 45% narrower than by G₀W₀ in our tests."], "caution": "Some of these results are doubtful; see the notes after them.", "values": {"sites": {"C1": {"Vzz_1e21_V_per_m2": 4.59, "asymmetry": 0.06}, "C2": {"Vzz_1e21_V_per_m2": 2.93, "asymmetry": 0.49}, "C3": {"Vzz_1e21_V_per_m2": -3.1, "asymmetry": 0.52}, "C4": {"Vzz_1e21_V_per_m2": 1.91, "asymmetry": 0.17}, "C5": {"Vzz_1e21_V_per_m2": 2.64, "asymmetry": 0.27}, "C6": {"Vzz_1e21_V_per_m2": -1.62, "asymmetry": 0.62}, "C7": {"Vzz_1e21_V_per_m2": 3.62, "asymmetry": 0.24}, "C8": {"Vzz_1e21_V_per_m2": 2.12, "asymmetry": 0.12}, "C9": {"Vzz_1e21_V_per_m2": 2.19, "asymmetry": 0.03}, "C10": {"Vzz_1e21_V_per_m2": -3.29, "asymmetry": 0.39}, "C11": {"Vzz_1e21_V_per_m2": 4.45, "asymmetry": 0.03}, "H1": {"Vzz_1e21_V_per_m2": 2.77, "asymmetry": 0.09, "isotope": "2H", "quadrupole_coupling_size_MHz": 0.192, "highest_NQR_line_MHz": 0.148}, "H2": {"Vzz_1e21_V_per_m2": 2.66, "asymmetry": 0.08, "isotope": "2H", "quadrupole_coupling_size_MHz": 0.184, "highest_NQR_line_MHz": 0.142}, "H3": {"Vzz_1e21_V_per_m2": 2.68, "asymmetry": 0.08, "isotope": "2H", "quadrupole_coupling_size_MHz": 0.185, "highest_NQR_line_MHz": 0.142}, "H4": {"Vzz_1e21_V_per_m2": 2.93, "asymmetry": 0.1, "isotope": "2H", "quadrupole_coupling_size_MHz": 0.203, "highest_NQR_line_MHz": 0.157}, "H5": {"Vzz_1e21_V_per_m2": 2.74, "asymmetry": 0.19, "isotope": "2H", "quadrupole_coupling_size_MHz": 0.189, "highest_NQR_line_MHz": 0.151}, "H6": {"Vzz_1e21_V_per_m2": 2.62, "asymmetry": 0.02, "isotope": "2H", "quadrupole_coupling_size_MHz": 0.181, "highest_NQR_line_MHz": 0.137}, "H7": {"Vzz_1e21_V_per_m2": 2.9, "asymmetry": 0.09, "isotope": "2H", "quadrupole_coupling_size_MHz": 0.201, "highest_NQR_line_MHz": 0.155}, "H8": {"Vzz_1e21_V_per_m2": 2.63, "asymmetry": 0.09, "isotope": "2H", "quadrupole_coupling_size_MHz": 0.182, "highest_NQR_line_MHz": 0.141}, "H9": {"Vzz_1e21_V_per_m2": 3.14, "asymmetry": 0.18, "isotope": "2H", "quadrupole_coupling_size_MHz": 0.217, "highest_NQR_line_MHz": 0.173}, "H10": {"Vzz_1e21_V_per_m2": 2.79, "asymmetry": 0.07, "isotope": "2H", "quadrupole_coupling_size_MHz": 0.193, "highest_NQR_line_MHz": 0.148}, "H11": {"Vzz_1e21_V_per_m2": 2.66, "asymmetry": 0.07, "isotope": "2H", "quadrupole_coupling_size_MHz": 0.184, "highest_NQR_line_MHz": 0.141}, "H12": {"Vzz_1e21_V_per_m2": 2.78, "asymmetry": 0.09, "isotope": "2H", "quadrupole_coupling_size_MHz": 0.192, "highest_NQR_line_MHz": 0.149}, "O1": {"Vzz_1e21_V_per_m2": 17.3, "asymmetry": 0.76, "isotope": "17O", "quadrupole_coupling_size_MHz": 10.7, "highest_NQR_line_MHz": 2.95}, "O2": {"Vzz_1e21_V_per_m2": -14.2, "asymmetry": 0.23, "isotope": "17O", "quadrupole_coupling_size_MHz": 8.79, "highest_NQR_line_MHz": 2.61}, "O3": {"Vzz_1e21_V_per_m2": 17.5, "asymmetry": 0.78, "isotope": "17O", "quadrupole_coupling_size_MHz": 10.8, "highest_NQR_line_MHz": 2.97}, "N1": {"Vzz_1e21_V_per_m2": -5.29, "asymmetry": 0.92, "Vzz_axis": "along c", "isotope": "14N", "quadrupole_coupling_size_MHz": 2.61, "highest_NQR_line_MHz": 2.56}, "N2": {"Vzz_1e21_V_per_m2": -5.69, "asymmetry": 0.54, "Vzz_axis": "at 87° to the line to its nearest atom, an H", "isotope": "14N", "quadrupole_coupling_size_MHz": 2.81, "highest_NQR_line_MHz": 2.49}, "S": {"Vzz_1e21_V_per_m2": -21.6, "asymmetry": 0.77, "isotope": "33S", "quadrupole_coupling_size_MHz": 36.3, "highest_NQR_line_MHz": 19.9}}}, "structure": {"cell": {"a": 6.784, "b": 8.139, "c": 10.279, "alpha": 101, "beta": 101.89, "gamma": 100.49}, "sites": [["C", "2i", -0.0092, 0.3732, 0.1342], ["C", "2i", 0.0625, 0.0724, 0.8288], ["C", "2i", 0.1627, 0.565, 0.3498], ["C", "2i", 0.1884, 0.4306, 0.4122], ["C", "2i", 0.2023, 0.8837, 0.3666], ["C", "2i", 0.2377, 0.7353, 0.4273], ["C", "2i", 0.2592, 0.8897, 0.2296], ["C", "2i", 0.2872, 0.4635, 0.5507], ["C", "2i", 0.335, 0.7665, 0.5651], ["C", "2i", 0.361, 0.6318, 0.6277], ["C", "2i", 0.4696, 0.5431, 0.8329], ["H", "2i", 0.0802, 0.6169, 0.9681], ["H", "2i", 0.1254, 0.6996, 0.826], ["H", "2i", 0.1172, 0.3074, 0.1304], ["H", "2i", 0.1324, 0.2983, 0.3543], ["H", "2i", 0.213, 0.0183, 0.9995], ["H", "2i", 0.2951, 1.003, 0.439], ["H", "2i", 0.3083, 0.3567, 0.5961], ["H", "2i", 0.3141, 0.468, 0.8239], ["H", "2i", 0.3637, 0.0603, 0.8795], ["H", "2i", 0.3884, 0.8974, 0.6266], ["H", "2i", 0.4396, 0.5436, 0.2067], ["H", "2i", 0.4563, 0.3934, 0.0604], ["O", "2i", 0.0663, 0.545, 0.2157], ["O", "2i", 0.4285, 0.8692, 0.2141], ["O", "2i", 0.4606, 0.6783, 0.7635], ["N", "2i", 0.1142, 0.9272, 0.1348], ["N", "2i", 0.2294, 0.0531, 0.9102], ["S", "2i", 0.0666, 0.0984, 0.6642]], "relaxed_in": "r²SCAN+rVV10", "starting_structure": "a measured one from the Crystallography Open Database"}, "ground_state": {"method": "r²SCAN+rVV10", "program": "dft", "energy_above_hull_meV_per_atom": 222, "magnetic_order": "none"}, "notes_on_the_results": {"notes": ["By Löwdin's projections, N1's p orbital along the axis of Vzz holds 1.52 electrons, and the two across it 1.24 each on average; N2's p orbital along the axis of Vzz holds 1.59 electrons, and the two across it 1.30 each on average. These counts move charge from anions to cations, so they compare only between sites with like neighbours, and to about 0.03 electron. In our tests such counts followed large changes of a gradient, but not always those of about 10%.", "Where the asymmetry is near 1, Vzz's sign and axis say little.", "The remaining notes are on the crystal's structure and ground state.", "Its volume ends 5% smaller than in the measured structure from which it began. The calculation leaves out thermal and zero-point expansion."]}, "run_times": {"this_property": ["r²SCAN+rVV10 single point with electric field gradients (58 atoms, 84 k-points): 18 s on 16 vCPUs (AMD EPYC).", "r²SCAN+rVV10 single point (58 atoms, 84 k-points): 45 s on 16 vCPUs (AMD EPYC).", "Together these used 17 vCPU-minutes."]}}